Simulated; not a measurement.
{"formula": "Hf3Zr", "space_group": "P6_3/mmc", "property": "orbital make-up of the electronic states", "method": {"name": "r²SCAN, with Löwdin's projections of the states", "program": "our DFT code", "known_error": "In our tests on 61 crystals, our DFT code and VASP agreed within 0.05 eV on a centre and 1 point on a share nine times in ten, but another choice of orbitals often changes a share by 10 to 60% of itself, and typically moves a centre by 0.1 eV, or by 0.3 for an early metal's d and 0.7 for a metal's p."}, "notes": ["Our DFT code projects the states on free atoms' orbitals, made orthogonal by Löwdin's method, and our own script averages over energy, so counts and shares are approximate.", "A shell's centre is the mean energy of the middle 80% of its filled states, over all its element's atoms, and its marks are the means around their 10% and 90% points. Its count includes its share of the bonds, so a formally empty shell has one too.", "Energies are from the Fermi level, and states are counted down to −17 eV. A shell may have gaps between its marks, so its centre is a mean and needn't be a level. Weight in a distant band can pull a mark far out, and the centre too.", "Densities of states are of both spins, and are converged to about 5%, except beside narrow peaks and in dips. Those at the Fermi level are averaged over about 0.1 eV, so beside a steep edge they take in its tail.", "The rest of the states lies in shells that aren't named, such as most elements' outer s, or in no orbital, as between the atoms. Most metals' empty p shells aren't projected on, so their neighbours' counts and shares take in part of that weight.", "These states are calculated without spin–orbit coupling, which would split Hf 5d."], "structure": {"cell": {"a": 6.419, "c": 5.074}, "sites": [["Hf", "6h", 0.834, 0.668, 0.25], ["Zr", "2c", "1/3", "2/3", 0.25]], "relaxed_in": "r²SCAN", "starting_structure": "a calculated one from the Alexandria database"}, "values": {"filled_shells": {"Hf 5d": {"electrons_per_atom": 3.0, "centre_eV": -1.73, "lower_mark_eV": -3.4, "upper_mark_eV": -0.5}, "Zr 4d": {"electrons_per_atom": 3.1, "centre_eV": -1.72, "lower_mark_eV": -3.4, "upper_mark_eV": -0.5}}, "states_at_the_fermi_level_per_eV_per_atom": 0.63, "mean_states_per_eV_per_atom_in_ranges_from_the_fermi_level": {"−1.5 to 0 eV": 1.05, "−0.3 to 0 eV": 0.6, "0 to 0.3 eV": 0.96, "0 to 1.5 eV": 1.44}, "shares_at_the_fermi_level_percent": {"Hf 5d": 66, "Zr 4d": 22, "the rest": 12}, "states_at_the_fermi_level_per_eV_per_atom_of_its_element": {"Hf 5d": 0.56, "Zr 4d": 0.56}}, "ground_state": {"method": "r²SCAN", "program": "our DFT code", "energy_above_hull_meV_per_atom": 17, "magnetic_order": "none"}, "notes_on_the_results": {"notes": ["Within 1.5 eV of the Fermi level the density of states, per eV and atom and averaged over about 0.1 eV, is highest (1.64) at +0.45 eV. Within 1.5 eV of the Fermi level it is lowest (0.55) at −0.45 eV."]}, "run_times": {"this_property": ["Our DFT code, r²SCAN single point with density of states (8 atoms, 7×7×7 k-mesh, 1,872-point k-mesh for the density of states): 91 s on 4 vCPUs (Intel Xeon)."]}}